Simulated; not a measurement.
{"formula": "Dy2Se3", "space_group": "Pnma", "property": "orbital make-up of the electronic states", "method": {"name": "r²SCAN, with Löwdin's projections of the states", "program": "our DFT code", "known_error": "In our tests on 61 crystals, our DFT code and VASP agreed within 0.05 eV on a centre and 1 point on a share nine times in ten, but another choice of orbitals often changes a share by 10 to 60% of itself, and typically moves a centre by 0.1 eV, or by 0.3 for an early metal's d and 0.7 for a metal's p."}, "notes": ["Our DFT code projects the states on free atoms' orbitals, made orthogonal by Löwdin's method, and our own script averages over energy, so counts and shares are approximate.", "A shell's centre is the mean energy of the middle 80% of its filled states, over all its element's atoms, and its marks are the means around their 10% and 90% points. Its count includes its share of the bonds, so a formally empty shell has one too.", "Energies are from the valence-band top, and states are counted down to −17 eV. A shell may have gaps between its marks, so its centre is a mean and needn't be a level. Weight in a distant band can pull a mark far out, and the centre too.", "The shares of the highest filled and the lowest empty state are means over any states that are degenerate with them. Those within 0.3 eV can differ, since a flatter band nearby can outweigh that state.", "The rest of the states lies in shells that aren't named, such as most elements' outer s, or in no orbital, as between the atoms. Most metals' empty p shells aren't projected on, so their neighbours' counts and shares take in part of that weight.", "The d shell of Dy is wide enough to take in part of the neighbours' states, so its weight in the filled states can be too high.", "These states are calculated without spin–orbit coupling, which would split Se 4p.", "The remaining notes are on the crystal's structure and ground state.", "A real form can lie above another if it is made at high pressure or temperature. DFT can also misrank two forms, as r²SCAN puts rutile above anatase, and hcp Co above bcc.", "Dy is calculated as trivalent, with its 4f electrons held in the core, so their moment and levels are left out. Its PAW file is pslibrary's, regenerated with an added f projector that was set by agreement with VASP."], "structure": {"cell": {"a": 11.095, "b": 4.008, "c": 10.974}, "sites": [["Dy", "4c", 0.0128, 0.25, 0.1871], ["Dy", "4c", 0.1931, 0.25, 0.5022], ["Se", "4c", 0.1186, 0.25, 0.944], ["Se", "4c", 0.2741, 0.25, 0.1947], ["Se", "4c", 0.4546, 0.25, 0.8738]], "relaxed_in": "r²SCAN", "starting_structure": "a calculated one from the Materials Project"}, "values": {"filled_shells": {"Dy 5d": {"electrons_per_atom": 1.9, "centre_eV": null, "lower_mark_eV": null, "upper_mark_eV": -1.1}, "Se 4p": {"electrons_per_atom": 4.7, "centre_eV": -2.44, "lower_mark_eV": -4.2, "upper_mark_eV": -0.8}}, "shares_within_0.3_eV_of_the_valence_band_top_percent": {"Se 4p": 87, "Dy 5d": 10, "the rest": 3}, "shares_within_0.3_eV_of_the_conduction_band_bottom_percent": {"Dy 5d": 85, "Se 4p": 9, "the rest": 6}, "shares_of_the_highest_filled_state_percent": {"Se 4p": 88, "Dy 5d": 9, "the rest": 2}, "shares_of_the_lowest_empty_state_percent": {"Dy 5d": 88, "Se 4p": 6, "the rest": 6}}, "ground_state": {"method": "r²SCAN", "program": "our DFT code", "energy_above_hull_meV_per_atom": 25, "magnetic_order_without_4f_moments": "none"}, "notes_on_the_results": {"notes": ["Part of Dy 5d lies far down, among the s bands, which pull its lower mark down to −11.4 eV, and can pull its centre too, which comes out at −3.43 eV, so neither is given as a value.", "The remaining notes are on the crystal's structure and ground state.", "The crystal lies 25 meV per atom above another structure of this formula, one built by analogy with a form of Y₂Se₃, in space group Fddd.", "At its size, the gap in r²SCAN is typically 20 to 40% too narrow, by our tests, and can be under half the real one."]}, "run_times": {"this_property": ["Our DFT code, r²SCAN single point with density of states (20 atoms, 63 k-points, 350-point k-mesh for the density of states): 64 s on 16 vCPUs (AMD EPYC)."]}}